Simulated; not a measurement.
{"formula": "RbYGeSe3", "space_group": "P2_1/m", "property": "electric field gradients and quadrupole couplings", "method": {"name": "r²SCAN+rVV10", "program": "dft", "known_error": "In our tests on 74 crystals, 83 quadrupole couplings of various elements lay typically 10% from the measured ones, and within 25% four times in five, though small ones can be far off."}, "notes": ["The gradients are for atoms at rest. Vzz is the tensor's principal value of largest size. A coupling is the size of eQVzz/h, for the isotope's tabulated quadrupole moment Q (Stone, IAEA, INDC(NDS)-0833, 2021). A site's number counts its element's sites in the structure's order.", "The remaining notes are on the crystal's structure and ground state.", "The gap in r²SCAN+rVV10 is typically 20 to 30% too narrow, by our tests."], "caution": "Some of these results are doubtful; see the notes after them.", "values": {"sites": {"Rb": {"Vzz_1e21_V_per_m2": -3.22, "asymmetry": 0.35, "Vzz_axis": "at 43° to its shortest bond (to Se)", "isotope": "87Rb", "quadrupole_coupling_size_MHz": 10.4, "highest_NQR_line_MHz": 5.3}, "Y": {"Vzz_1e21_V_per_m2": 0.69, "asymmetry": 0.84}, "Ge": {"Vzz_1e21_V_per_m2": -8.15, "asymmetry": 0.32, "isotope": "73Ge", "quadrupole_coupling_size_MHz": 38.6, "highest_NQR_line_MHz": 6.38}, "Se1": {"Vzz_1e21_V_per_m2": 25.6, "asymmetry": 0.1}, "Se2": {"Vzz_1e21_V_per_m2": 1.9, "asymmetry": 0.67}, "Se3": {"Vzz_1e21_V_per_m2": -20.3, "asymmetry": 0.8}}}, "structure": {"cell": {"a": 8.725, "b": 4.021, "c": 11.098, "beta": 110.06}, "sites": [["Rb", "2e", 0.2345, 0.25, 0.2809], ["Y", "2e", 0.6355, 0.25, 0.1567], ["Ge", "2e", 0.1262, 0.25, 0.5572], ["Se", "2e", 0.1126, 0.25, 0.7738], ["Se", "2e", 0.6062, 0.25, 0.8956], ["Se", "2e", 0.6709, 0.25, 0.4251]], "relaxed_in": "r²SCAN+rVV10", "starting_structure": "a calculated one from the Alexandria database"}, "ground_state": {"method": "r²SCAN+rVV10", "program": "dft", "energy_above_hull_meV_per_atom": 27, "magnetic_order": "none"}, "notes_on_the_results": {"notes": ["Where the asymmetry is near 1, Vzz's sign and axis say little."]}, "run_times": {"this_property": ["r²SCAN+rVV10 single point with electric field gradients (12 atoms, 120 k-points): 17 s on 16 vCPUs (Intel Xeon)."]}}